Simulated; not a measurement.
{"formula": "Sr2TiO4", "space_group": "I4/mmm", "property": "point defect", "of": {"defect": "Ni on Ti's site"}, "method": {"name": "r²SCAN supercell at one k-point, searched from several starting structures in PBEsol, corrected for its size, and set against HSE06's band edges", "program": "VASP 6.6.1, with our DFT code for the band edges and the permittivity, and pydefect 0.10.1 for the correction", "known_error": "Twenty-nine levels of Ti to Cu, nearly all in tetrahedral semiconductors, were 0.2 eV from measured ones on average, but both in gaps of over 3.5 eV were 0.8 too high; formation energies were 0.5 eV off for Schottky and Frenkel pairs, nearly all in halides, and a like calculation of neutral oxygen vacancies was 0.8 eV off."}, "notes": ["Charges from 0 to −4 were calculated, in a supercell of 63 atoms whose images lie 10.4 Å apart. There, at one mean-value k-point, away from Γ, VASP relaxed 21 defect structures with PBEsol, and then, with r²SCAN, the best at each charge that the defect held. A relaxation stops, often at its first step in the second functional, once it is predicted to gain under 4 meV more in the first or 8 meV in the second, and that gain is counted. One that runs out of steps may have up to 50 meV left. The size correction (after Kumagai and Oba) uses a static permittivity of 19 to 80 by axis.", "Only the nearest neighbours are listed, so longer bonds may be left out.", "The remaining notes are on the crystal's structure and ground state.", "The gap in r²SCAN is typically 20 to 30% too narrow, by our tests."], "caution": "Some of these results are doubtful; see the notes after them.", "structure": {"cell": {"a": 3.889, "c": 12.584}, "sites": [["Sr", "4e", 0, 0, 0.3547], ["Ti", "2a", 0, 0, 0], ["O", "4c", 0, 0.5, 0], ["O", "4e", 0, 0, 0.1579]], "relaxed_in": "r²SCAN", "starting_structure": "a measured one from the Crystallography Open Database"}, "values": {"stable_charges": null, "transition_levels": null, "formation_energy_with_fermi_level_at_valence_band_top_eV": null, "formation_energy_with_fermi_level_in_mid_gap_eV": null}, "ground_state": {"method": "r²SCAN", "program": "our DFT code", "energy_above_hull_meV_per_atom": 0, "magnetic_order": "none"}, "notes_on_the_results": {"notes": ["The band edges are HSE06's, by our DFT code, 3.5 eV apart. Aligned by the mean electrostatic potential, HSE06's valence-band top lies 0.70 eV below r²SCAN's, and its conduction-band bottom 0.41 eV above r²SCAN's, whose gap is 2.41 eV with the supercell's settings. Unless it is said below, a deep level stays put while those edges move, so its depth changes by that edge's shift.", "The defect's levels aren't settled, since at a charge of −4 a run didn't finish or didn't settle.", "The study goes on without counting those runs of the defect, so none of the numbers below is settled. That leaves no calculated state at a charge of −4, though one there may be stable. It may lie far lower, so any formation energy below may be far too high, and any charge beyond those that were calculated is a guess. As the Fermi level rises through the gap, the defect's charge goes from 0 to −1, then −2. (0/−1) lies 1.70 eV above the valence-band top and 1.82 eV below the conduction-band bottom. (−1/−2) lies 2.16 eV above the valence-band top and 1.36 eV below the conduction-band bottom.", "At a charge of −2, with two unpaired electrons and 79% of the atoms' spin on one Ni, it has 6 O at 1.99 to 2.13 Å, where Ti had 6 O at 1.94 to 1.99 Å. At a charge of −1, with one unpaired electron and 74% of the atoms' spin on one Ni, it has 6 O at 1.93 to 2.00 Å, where Ti had 6 O at 1.94 to 1.99 Å. At a charge of 0, it has 6 O at 1.88 to 1.95 Å, where Ti had 6 O at 1.94 to 1.99 Å.", "Formation energy, not settled: 0.06 eV with the Fermi level in mid-gap (0.13 eV at the valence-band top and −3.06 eV at the conduction-band bottom), under the conditions of growth that favour the defect most, with chemical potentials, counted from the elements at 0 K, of −1.62 eV for Ni and −9.32 eV for Ti, in equilibrium with O₂ gas at 1000 K and 1 bar, solid SrO from the Materials Project and solid Sr₉Ni₇O₂₁ from the Materials Project. Where the energy is below zero, the defect would form until it had moved the Fermi level.", "At a charge of 0 the defect can capture an electron from the conduction-band bottom, which frees 1.82 eV. Its luminescence isn't settled, since its levels aren't, so these numbers are only for information. The atoms then move, by 1.1 amu^½ Å in mass-weighted distance, and give 0.96 eV to phonons, so the emission peaks at 0.86 eV. Of that relaxation, 0.39 eV is the correction for the cell's size, mostly for the ions' polarisation beyond it. The motion and its forces are only those within the cell. By the forces that set off that motion, the phonons' mean energy is 84 meV, and so the Huang–Rhys factor is 11. That makes the band 0.67 eV wide at half its height in the cold, and 0.70 eV at 300 K. The two states' parabolas cross 0.19 eV up, which is the classical barrier to capture without light. Any error in HSE06's gap passes into these energies.", "At a charge of −4 at least one starting structure didn't settle, or rearranged the whole cell, and is left out. Where Ni has a partly filled d or f shell, its levels are less sure, since r²SCAN misplaces such a shell. No run was made at a positive charge, since the search stops where PBEsol shows no level of the defect's own for more holes, so such a state isn't ruled out.", "The remaining notes are on the crystal's structure and ground state.", "Learned potentials relaxed some other structures of this formula and put them higher, and DFT didn't calculate them, so one may still be lower."]}, "run_times": {"this_property": ["Our DFT code, r²SCAN single point (7 atoms, 100 k-points): 4 s on 4 vCPUs (Intel Xeon 6975P-C).", "Our DFT code, HSE06 single point with band energies (7 atoms, 147 k-points, bands at 4 k-points): 29 s on 16 vCPUs (AMD EPYC).", "Our DFT code, r²SCAN single point with band energies (7 atoms, 243 k-points, bands at 4 k-points): 5 s on 4 vCPUs (AMD EPYC).", "Our DFT code, r²SCAN DFPT Γ-point phonons, permittivity and Born charges with their ground state (7 atoms, 147 k-points, further k-points of its own for the field's response): 22 s on 4 vCPUs (Intel Xeon 6975P-C).", "pydefect, finite-size charge corrections, 22 runs: 2 to 3 s each on 4 vCPUs (AMD EPYC), summing to 48 s.", "Its runs, timed or not, include those on the perfect crystal, and any on an element, but not those behind its hull of competing phases."]}}